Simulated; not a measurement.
{"formula": "C9H10N2S2", "space_group": "P-1", "property": "Bader charges", "method": {"name": "r²SCAN+rVV10, with Bader's analysis of the density", "program": "our DFT code", "known_error": "In our tests on over 100 crystals, our DFT code's and VASP's mean charges of an element differed by 0.01 e in the median, and by about 0.3 e at most, in perchlorates, where our DFT code's match a calculation with all the electrons."}, "notes": ["Sites are numbered by element in the order of the structure's list, and are given only where an element's atoms differ by 0.05 e or more.", "A Bader charge is not an oxidation state: in a salt it's usually smaller, and in an alloy it also counts how the atoms share the space.", "Our own script averages the atoms' charges, and gives any maximum of the density on a bond between two like atoms of a non-metal or metalloid to those atoms.", "The remaining notes are on the crystal's structure and ground state.", "In a crystal of molecules, the gap in r²SCAN+rVV10 was typically 35 to 45% narrower than by G₀W₀ in our tests."], "values": {"mean_charges_e": {"C": 0.04, "H": 0.1, "N": -0.83, "S": 0.11}, "charges_of_unlike_sites_e": {"C1": -0.03, "C2": -0.04, "C3": 0.66, "C4": 0.01, "C5": -0.04, "C6": 0.08, "C7": -0.05, "C8": -0.04, "C9": -0.15, "H1": 0.47, "H2": 0.06, "H3": 0.07, "H4": 0.07, "H5": 0.06, "H6": 0.06, "H7": 0.07, "H8": 0.05, "H9": 0.08, "H10": 0.05, "N1": -0.78, "N2": -0.87, "S1": 0.02, "S2": 0.2}, "mean_basin_volumes_Å3": {"C": 10.6, "H": 6.2, "N": 13.9, "S": 28.3}}, "structure": {"cell": {"a": 5.827, "b": 9.235, "c": 9.858, "alpha": 71.23, "beta": 78.11, "gamma": 78.63}, "sites": [["C", "2i", 0.0091, 0.1656, 0.1173], ["C", "2i", 0.033, 0.6937, 0.9863], ["C", "2i", 0.1031, 0.0953, 0.7463], ["C", "2i", 0.1433, 0.9448, 0.8504], ["C", "2i", 0.2282, 0.6599, 0.0585], ["C", "2i", 0.2248, 0.6814, 0.5251], ["C", "2i", 0.3388, 0.9102, 0.9229], ["C", "2i", 0.3812, 0.7686, 0.0264], ["C", "2i", 0.4297, 0.2758, 0.3467], ["H", "2i", 0.0192, 0.3543, 0.58], ["H", "2i", 0.0881, 0.3901, -0.0129], ["H", "2i", 0.1609, 0.1386, 0.173], ["H", "2i", 0.2206, 0.1783, 0.7361], ["H", "2i", 0.2587, 0.5501, 0.1405], ["H", "2i", 0.3149, 0.1935, 0.3516], ["H", "2i", 0.3236, 0.3783, 0.3707], ["H", "2i", 0.4576, 0.9956, 0.8962], ["H", "2i", 0.4621, 0.6929, 0.7596], ["H", "2i", 0.5318, 0.7427, 0.0833], ["N", "2i", 0.0618, 0.8698, 0.3325], ["N", "2i", 0.0802, 0.7246, 0.4246], ["S", "2i", 0.2337, 0.507, 0.6467], ["S", "2i", 0.3884, 0.8248, 0.5155]], "relaxed_in": "r²SCAN+rVV10", "starting_structure": "a measured one from the Crystallography Open Database"}, "ground_state": {"method": "r²SCAN+rVV10", "program": "our DFT code", "energy_above_hull_meV_per_atom": 227, "magnetic_order": "none"}, "notes_on_the_results": {"notes": ["The remaining notes are on the crystal's structure and ground state.", "Its volume ends 7% smaller than in the measured structure from which it began. The calculation leaves out thermal and zero-point expansion."]}, "run_times": {"this_property": ["Our DFT code, r²SCAN+rVV10 single point with Bader charges (46 atoms, 80 k-points): 15 s on 16 vCPUs (AMD EPYC)."]}}